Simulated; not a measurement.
{"formula": "Ba3CeScS6", "space_group": "R-3c", "property": "electric field gradients and quadrupole couplings", "method": {"name": "r²SCAN+rVV10", "program": "dft", "known_error": "In our tests on 74 crystals, none a known magnet or with a U, 83 quadrupole couplings lay typically 10% from the measured ones, but small ones can be far off, and in four salts with nearly degenerate d orbitals Fe's Mössbauer splittings were mostly 1.6 to 3 times too large."}, "notes": ["The gradients are for atoms at rest. Vzz is the tensor's principal value of largest size. A coupling is the size of eQVzz/h, for the isotope's tabulated quadrupole moment Q (Stone, IAEA, INDC(NDS)-0833, 2021).", "Spin–orbit coupling is left out, which can move the gradients at and beside Ce. In our tests it moved some heavy elements' by next to nothing, and Bi's in Bi₂Se₃ by over half.", "The remaining notes are on the crystal's structure and ground state.", "r²SCAN leaves the 4f electron of trivalent Ce at the Fermi level, which can make an insulator a metal. A partly filled 4f shell has several states in r²SCAN, and a calculation can end in one that is up to 0.1 eV per atom above the lowest.", "Beside the open 4f shell of trivalent Ce, Eu or Yb, the gap in r²SCAN+rVV10 usually opens at the 4f levels, and was 4 to 8 times too narrow in our tests on five oxides.", "r²SCAN+rVV10 can choose the wrong magnetic order, or give one to a crystal that really has none."], "structure": {"cell": {"a": 12.092, "c": 14.082}, "sites": [["Ba", "18e", 0.3754, 0, 0.25], ["Ce", "6a", 0, 0, 0.25], ["Sc", "6b", 0, 0, 0], ["S", "36f", 0.0242, 0.1821, 0.3885]], "relaxed_in": "r²SCAN+rVV10", "starting_structure": "a guess, made by putting other elements into another crystal's structure, and relaxing or resizing it with learned potentials"}, "values": {"sites": {"Ba": {"Vzz_1e21_V_per_m2": 5.44, "asymmetry": 0.3, "isotope": "137Ba", "quadrupole_coupling_size_MHz": 31.0, "highest_NQR_line_MHz": 15.7}, "Ce": {"Vzz_1e21_V_per_m2": null}, "Sc": {"Vzz_1e21_V_per_m2": -0.96, "asymmetry": 0.0, "Vzz_axis": "along c", "isotope": "45Sc", "quadrupole_coupling_size_MHz": 5.09, "highest_NQR_line_MHz": 1.09}, "S": {"Vzz_1e21_V_per_m2": -0.82, "asymmetry": 0.64, "isotope": "33S", "quadrupole_coupling_size_MHz": 1.37, "highest_NQR_line_MHz": 0.732}}}, "ground_state": {"method": "r²SCAN+rVV10", "program": "dft", "energy_above_hull_meV_per_atom": 0, "magnetic_order": "antiferromagnetic"}, "notes_on_the_results": {"notes": ["In 10²¹ V/m², Vzz comes out as −17.8 (asymmetry 0.00) at Ce. That isn't given as a value, since the f shell may be partly filled, and this calculation can't be relied on for which of its orbitals are filled.", "The gradients are those of the magnetic state, whose order, uneven filling of the orbitals or slight distortion can give a site a gradient or an asymmetry that the structure's symmetry forbids. Where it makes a site's atoms differ, the largest is given. Vzz runs from −0.82 to −0.79 at S. An NQR line leaves out the hyperfine field of that order, which would split it."]}, "run_times": {"this_property": ["r²SCAN+rVV10 single point with electric field gradients (44 atoms, 40 k-points, spin-polarised): 15 min on 32 vCPUs (Intel Xeon)."]}}